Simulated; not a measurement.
{"formula": "AgGaSiS4", "space_group": "I-4", "property": "point defect", "of": {"defect": "Ho on Ag's site"}, "method": {"name": "r²SCAN supercell at one k-point, searched from several starting structures in PBEsol, corrected for its size, and set against HSE06's band edges, with the 4f electrons of Ho held in the core, as many as Ho³⁺ has", "program": "VASP 6.6.1, with our DFT code for the band edges and the permittivity, and pydefect 0.10.1 for the correction", "known_error": "This sort of defect wasn't checked systematically, but donors' levels deeper than 0.1 eV were 0.4 eV from measured ones on average, and anion vacancies' 0.6 eV; any level at which the 4f shell of Ho gains or loses an electron is missing, and so is any charge that needs one; formation energies were 0.5 eV off for Schottky and Frenkel pairs, nearly all in halides, and a like calculation of neutral oxygen vacancies was 0.8 eV off."}, "notes": ["Charges from +2 to −2 were calculated, in a supercell of 56 atoms whose images lie 11.5 Å apart. There, at one mean-value k-point, away from Γ, VASP relaxed 17 defect structures with PBEsol, and then, with r²SCAN, the best at each charge that the defect held. A relaxation stops, often at its first step in the second functional, once it is predicted to gain under 4 meV more in the first or 8 meV in the second, and that gain is counted. One that runs out of steps may have up to 50 meV left. The size correction (after Kumagai and Oba) uses a static permittivity of 8.1 to 8.2 by axis.", "The remaining notes are on the crystal's structure and ground state.", "r²SCAN puts Cu's and Ag's filled d levels too high, so such a compound's gap is typically 0.6 to 1.1 eV too narrow, and can close."], "caution": "Some of these results are doubtful; see the notes after them.", "structure": {"cell": {"a": 5.735, "c": 9.425}, "sites": [["Ag", "2a", 0, 0, 0], ["Ga", "2b", 0, 0, 0.5], ["Si", "2c", 0, 0.5, 0.25], ["S", "8g", 0.2093, 0.253, 0.3617]], "relaxed_in": "r²SCAN", "starting_structure": "a calculated one from the Alexandria database"}, "values": {"host_band_gap_eV": 3.56, "stable_charges": [2, 0, -2], "transition_levels": [{"charges": "+2/0", "above_valence_band_eV": 2.16, "below_conduction_band_eV": 1.4}, {"charges": "0/-2", "above_valence_band_eV": 3.24, "below_conduction_band_eV": 0.32}], "formation_energy_with_fermi_level_at_valence_band_top_eV": {"+2": -1.43, "+1": 0.97, "0": 2.88, "-1": 6.25, "-2": 9.36}, "formation_energy_with_fermi_level_in_mid_gap_eV": 2.13, "growth_for_these_energies": {"favours_the_defect": "most", "chemical_potentials_from_elements_at_0_K_eV": {"Ho": -4.57, "Ag": 0.0}, "in_equilibrium_with": ["elemental Ag", "solid AgGaS₂ from the Materials Project", "solid GaS from the Materials Project", "solid Ho₃GaS₆ from the Materials Project"]}, "capture_of_a_carrier": {"charge_before": 0, "captures": "hole", "zero_phonon_line_eV": 1.91, "relaxation_energy_eV": 0.98, "mean_phonon_energy_meV": 25, "huang_rhys_factor": null, "classical_barrier_to_nonradiative_capture_eV": 0.22, "emission_peak_if_radiative_eV": 0.93, "emission_width_at_300_K_eV": 0.55}}, "ground_state": {"method": "r²SCAN", "program": "our DFT code", "energy_above_hull_meV_per_atom": 0, "magnetic_order": "none"}, "notes_on_the_results": {"notes": ["Aligned by the mean electrostatic potential, HSE06's valence-band top lies 0.53 eV below r²SCAN's, and its conduction-band bottom 0.21 eV above r²SCAN's, whose gap is 2.82 eV with the supercell's settings. Unless it is said below, a deep level stays put while those edges move, so its depth changes by that edge's shift.", "The level (+2/0) takes more than one electron at once (negative U), and there the charge +1 lies 0.24 eV higher. The level (0/−2) takes more than one electron at once (negative U), and there the charge −1 lies 0.13 eV higher.", "At a charge of +2, it has 6 S at 2.58 to 3.14 Å, where Ag had 4 S at 2.55 Å, and lies 0.6 Å off the site. At a charge of 0, it has 4 S at 2.48 to 2.84 Å and 1 Si at 2.82 Å, where Ag had 4 S at 2.55 Å (of which 1 S is now 3.03 Å away), and lies 1.0 Å off the site, and one S atom has moved 0.9 Å off its site. At a charge of −2, it has 6 S at 2.52 to 3.04 Å and 1 Si at 2.81 Å, where Ag had 4 S at 2.55 Å, and lies 1.1 Å off the site, and 2 S atoms have moved 0.8 to 1.0 Å off their sites.", "At a charge of 0 the defect can capture a hole from the valence-band top, which frees 1.91 eV. The atoms then move, by 11.1 amu^½ Å in mass-weighted distance, and give 0.98 eV to phonons, so the emission peaks at 0.93 eV. Of that relaxation, 0.08 eV is the correction for the cell's size, mostly for the ions' polarisation beyond it. The motion and its forces are only those within the cell. By the forces that set off that motion, the phonons' mean energy is 25 meV, and so the Huang–Rhys factor is 39. That makes the band 0.37 eV wide at half its height in the cold, and 0.55 eV at 300 K. The two states' parabolas cross 0.22 eV up, which is the classical barrier to capture without light. Any error in HSE06's gap passes into these energies. This capture is at the level (+1/0), 1.91 eV above the valence-band top and 1.64 eV below the conduction-band bottom. That isn't among the levels above, since the state at a charge of +1 misses being stable by 0.24 eV where it comes nearest. In that state, with one unpaired electron and 49% of the atoms' spin on one Ho, it has 6 S at 2.60 to 2.96 Å, where Ag had 4 S at 2.55 Å, and lies 0.8 Å off the site. Stiff modes rule the phonons' mean energy, and far softer ones the atoms' motion, so that Huang–Rhys factor can't be trusted. This isn't the light of a transition within Ho's own d or f shells, which wasn't calculated. In our tests in GaN, this method's emission peaks were 0.15 to 0.9 eV too low.", "At a charge of −2 at least one starting structure didn't settle, or rearranged the whole cell, and is left out. The 4f electrons of Ho are held in the core, so any band edge, level or trapping that they would bring is left out.", "With the Fermi level less than 0.72 eV above the valence-band top its energy is below zero, so it would form until it had pushed the Fermi level back.", "Only the nearest neighbours are listed, so longer bonds may be left out. HSE06 often makes so wide a gap too narrow, by a few tenths of an eV or, in the widest, by over 2 eV, so levels may lie further from one edge or both than is given, and one just inside the true gap may be missed. The edges' error also passes into the formation energies of charged states, and of those with a shallow or localised carrier."]}, "run_times": {"this_property": ["Our DFT code, r²SCAN single point (7 atoms, 4×4×4 k-mesh): 6 s on 4 vCPUs (AMD EPYC).", "Our DFT code, HSE06 single point with band energies (7 atoms, 4×4×4 k-mesh, bands at 3 k-points): 27 s on 16 vCPUs (AMD EPYC).", "Our DFT code, r²SCAN single point with band energies (7 atoms, 5×5×5 k-mesh, bands at 4 k-points): 7 s on 4 vCPUs (AMD EPYC).", "Our DFT code, r²SCAN DFPT Γ-point phonons, permittivity and Born charges with their ground state (7 atoms, 4×4×4 k-mesh, further k-points of its own for the field's response): 15 s on 16 vCPUs (AMD EPYC).", "pydefect, finite-size charge corrections, 19 runs: 2 s each on 4 vCPUs (Intel Xeon), summing to 38 s.", "Its runs, timed or not, include those on the perfect crystal, and any on an element, but not those behind its hull of competing phases."]}}